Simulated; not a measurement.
{"formula": "TlBa2PuO6", "space_group": "C2/m", "property": "magnetic ordering temperature, exchange couplings and magnons", "method": {"name": "r²SCAN+U (U = 1 eV on Pu) fit to collinear orders' energies, with a classical Monte Carlo", "program": "The DFT code and UppASD 6.0.2", "known_error": "Our tests had too few crystals with such spins to give its error."}, "notes": ["The couplings are from the energies of collinear orders, with the relaxed crystal held. 18 runs were made, in cells of up to 40 atoms. The k-meshes have 12 to 32 points.", "The Curie–Weiss temperature is much rougher than an ordering temperature, and can have the wrong sign where couplings compete.", "With the same couplings, quantum spins S would have mean-field and Curie–Weiss temperatures (S + 1)/S times as large as these classical ones.", "With a U the couplings and magnons may still be too strong. Classical spins order too low, which can hide that in the temperature.", "The remaining notes are on the crystal's structure and ground state.", "With spin–orbit coupling a gap in r²SCAN+U is usually too narrow, so it needn't be nearer the real one than the gap without.", "r²SCAN+U can choose the wrong magnetic order, or give one to a crystal that really has none."], "caution": "Some of these results are doubtful; see the notes after them.", "values": {"neel_temperature_K": null}, "structure": {"cell": {"a": 10.807, "b": 6.185, "c": 6.457, "beta": 123.22}, "sites": [["Tl", "2a", 0, 0, 0], ["Ba", "4i", 0.2468, 0, 0.7322], ["Pu", "2d", 0, 0.5, 0.5], ["O", "4i", 0.2982, 0, 0.1867], ["O", "8j", 0.0685, 0.2736, 0.3608]], "relaxed_in": "r²SCAN+U (U = 1 eV on Pu)", "starting_structure": "a calculated one from the Alexandria database"}, "ground_state": {"method": "r²SCAN+U", "program": "dft", "energy_above_hull_meV_per_atom": 60, "magnetic_order": "antiferromagnetic"}, "notes_on_the_results": {"notes": ["Because of the f moments of Pu, none of the figures below is given as a value.", "They are fitted to E = −Σ J e·e over pairs of unit vectors, so a positive J favours parallel spins. There are 6 couplings, out to 9.1 Å, which take in those of longer bonds. Of the couplings, 1 is too small to tell from none, and taken as none. The fit misses the energies by 0.07 meV per spin, where those energies span 8.0 meV per spin. The spins are Pu 1.0 μB, as their shares of the net moment when all are parallel. Spin–orbit coupling is left out, and the functional describes the f moments of Pu badly, so what follows may be far from the truth.", "The chief couplings in meV, each with the first atom's number of such neighbours and how their spins lie: Pu–Pu −0.18 (4 at 6.23 Å, parallel), −0.65 (2 at 6.46 Å, opposed), −0.46 (4 at 6.50 Å, opposed), −0.89 (4 at 8.94 Å, opposed), −0.64 (2 at 9.06 Å, opposed).", "All of one atom's couplings add up to: Pu +7.24 meV. In such a sum each counts as positive where it favours this order. In the model, parallel spins lie 8.0 meV per spin above this order, with the structure held.", "In the model this order is stable against every small turn, so no spiral, canting or other order lies lower.", "In a classical Monte Carlo (UppASD) it orders at 23 K, against 28 K in mean field. The order's stiffness depends on distant couplings, which stand in for all longer ones, so the Monte Carlo's figure is rough. The Curie–Weiss temperature is −34 K for these classical spins.", "Magnons, by UppASD's linear spin-wave theory without anisotropy: their band is 16 meV wide, and long waves travel at 13 km/s in the fastest direction and 8.9 in the slowest. But the long waves depend too much on distant couplings for that to be given as a value.", "The remaining notes are on the crystal's structure and ground state.", "The ground state's moments on plutonium are the spins alone, without the orbital moments that spin–orbit coupling brings. The real moments on plutonium, and their order, may be quite different, or they may vanish."]}, "run_times": {"this_property": ["r²SCAN+U single point, 6 runs (20 atoms, spin-polarised): from 51 s (24 k-points) to 82 s (30 k-points) on 4 vCPUs (Intel Xeon), summing to 6.8 min.", "r²SCAN+U single point, 12 runs (spin-polarised): from 9 s (20 atoms, 32 k-points) to 76 s (40 atoms, 18 k-points) on 16 vCPUs, summing to 8.2 min.", "UppASD, classical Heisenberg Monte Carlo temperature scan with the model's ground state and spin waves (2 spins and 16 couplings per cell, supercells of some thousands of spins): 24 s on 16 vCPUs (AMD EPYC).", "Together these used 2.7 vCPU-hours."]}}